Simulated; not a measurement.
{"formula": "As2Se3", "space_group": "P-1", "property": "point defect", "of": {"defect": "As on Se's site", "site": ["Se", "2i", 0.2316, 0.3792, 0.2438]}, "method": {"name": "HSE06 supercell at one k-point, with the atoms held where r²SCAN+rVV10 left them after a search in PBEsol, and corrected for its size", "program": "VASP 6.6.1, with our DFT code for the band gap and the permittivities, and pydefect 0.10.1 for the correction"}, "notes": ["Only the nearest neighbours are listed, so longer bonds may be left out.", "The remaining notes are on the crystal's structure and ground state.", "The gap in r²SCAN+rVV10 is typically 20 to 30% too narrow, by our tests."], "values": {"host_band_gap_eV": 1.9, "stable_charges": [1, 0, -1], "transition_levels": [{"charges": "+1/0", "above_valence_band_eV": 0.59, "below_conduction_band_eV": 1.32}, {"charges": "0/-1", "above_valence_band_eV": 0.98, "below_conduction_band_eV": 0.93}]}, "structure": {"cell": {"a": 6.063, "b": 9.103, "c": 10.547, "alpha": 102.12, "beta": 102.63, "gamma": 89.73}, "sites": [["As", "2i", 0.0573, 0.1292, 0.1643], ["As", "2i", 0.1786, 0.8173, 0.3373], ["As", "2i", 0.3925, 0.6878, 0.6667], ["As", "2i", 0.3942, 0.3701, 0.8275], ["Se", "2i", 0.0545, 0.2848, 0.8804], ["Se", "2i", 0.0854, 0.0779, 0.3829], ["Se", "2i", 0.2316, 0.3792, 0.2438], ["Se", "2i", 0.2604, 0.4275, 0.6104], ["Se", "2i", 0.3219, 0.7824, 0.8853], ["Se", "2i", 0.4955, 0.881, 0.2551]], "relaxed_in": "r²SCAN+rVV10", "starting_structure": "a guess, made by putting other elements into another crystal's structure, and relaxing or resizing it with learned potentials"}, "ground_state": {"method": "r²SCAN+rVV10", "program": "our DFT code", "energy_above_hull_meV_per_atom": 21, "magnetic_order": "none"}, "notes_on_the_results": {"notes": ["Charges from +1 to −1 were calculated, in a supercell of 60 atoms whose images lie 11.0 Å apart. There, at one mean-value k-point, away from Γ, VASP relaxed eleven defect structures with PBEsol, and then, with r²SCAN+rVV10, the best at each charge that the defect held. A relaxation stops, often at its first step in the second functional, once it is predicted to gain under 4 meV more in the first or 8 meV in the second, and that gain is counted. One that runs out of steps may have up to 50 meV left. The size correction (after Kumagai and Oba) uses a static permittivity of 7.2 to 10.2 by axis. Of three sites it is on the one that is lowest at a charge of −1, by 0.01 and 0.11 eV in PBEsol. Its other charges were started only there, and on another site its levels may differ. Of the six sites that Se has, only three were calculated.", "VASP then ran HSE06 on three of the defect's structures and on the perfect cell, with the atoms held. Those are the states that were stable in r²SCAN or might become so, and the hybrid hasn't tested any other charge. The valence-band top is the perfect cell's highest level, moved by r²SCAN's step from its k-point to the true top, and the gap of 1.9 eV is HSE06's by our DFT code.", "As the Fermi level rises through the gap, the defect's charge goes from +1 to 0, then −1. (+1/0) lies 0.59 eV above the valence-band top and 1.32 eV below the conduction-band bottom. (0/−1) lies 0.98 eV above the valence-band top and 0.93 eV below the conduction-band bottom.", "Counting from the valence-band top, the study from r²SCAN+rVV10's energies, in the same gap, has (+1/0) at 0.48 eV; (0/−1) at 0.89 eV.", "At a charge of −1, it has 2 As at 2.42 Å, where Se had 2 As at 2.41 Å, and lies 0.5 Å off the site. At a charge of 0, with one unpaired electron and 65% of the atoms' spin on two As, it has 2 As at 2.47 Å and 1 Se at 2.69 Å, where Se had 2 As at 2.41 Å, and lies 0.7 Å off the site. At a charge of +1, it has 2 As at 2.49 Å and 1 Se at 2.53 Å, where Se had 2 As at 2.41 Å, and lies 1.0 Å off the site.", "The remaining notes are on the crystal's structure and ground state.", "The crystal lies 21 meV per atom above another structure of this formula, a measured one (COD 9011471) in space group P2_1/c."], "on_the_method": {"known_error": "This sort of defect wasn't checked systematically, but donors' levels deeper than 0.1 eV were 0.3 eV from measured ones on average, and anion vacancies' 0.5 eV."}}, "run_times": {"this_property": ["Our DFT code, r²SCAN single point (20 atoms, 24 k-points): 25 s on 4 vCPUs (AMD EPYC).", "Our DFT code, r²SCAN single point (20 atoms, 72 k-points): 20 s on 16 vCPUs (AMD EPYC).", "Our DFT code, r²SCAN single point with band energies, 3 runs (20 atoms, 24 k-points): from 15 s (bands at 15 k-points) to 26 s (bands at 84 k-points) on 16 vCPUs (AMD EPYC), summing to 61 s.", "Our DFT code, HSE06 single point with band energies (20 atoms, 30 k-points, bands at 4 k-points): 6.8 min on 32 vCPUs (Intel Xeon).", "Our DFT code, r²SCAN single point with band energies (20 atoms, 45 k-points, bands at 4 k-points): 17 s on 16 vCPUs (Intel Xeon).", "Our DFT code, r²SCAN DFPT Γ-point phonons, permittivity and Born charges with their ground state (20 atoms, 36 k-points, further k-points of its own for the field's response): 4.5 min on 16 vCPUs (Intel Xeon).", "pydefect, finite-size charge corrections, 12 runs: 2 to 3 s each on 4 vCPUs (AMD EPYC), summing to 26 s.", "Its runs, timed or not, include those on the perfect crystal, and the semilocal search for the defect's structures."]}}